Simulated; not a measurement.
{"formula": "NiPdGaAl", "space_group": "P4mm", "property": "plasma frequency and Fermi velocity", "method": {"name": "r²SCAN", "program": "The DFT code and BoltzTraP2 26.3.1", "known_error": "In our tests on 28 metals, its plasma frequencies missed the measured ones by 13% in the median and were mostly too high, most of all in the magnets Fe and FeSn, at 1.7 and 2.6 times the measured."}, "notes": ["BoltzTraP2 interpolated the bands from 858 irreducible k-points. The sums over the Fermi surface are at 300 K, without spin–orbit coupling. The plasma frequency is Drude's, unscreened. All electrons are taken to have one mean free path λ, which isn't calculated. Correlations that make electrons heavier are left out."], "values": {"plasma_frequency_eV": 7.3, "rms_fermi_velocity_1e5_m_per_s": 8.82, "resistivity_times_mean_free_path_1e-16_ohm_m2": 8.26, "lowest_plasma_frequency_eV": 7.06, "highest_plasma_frequency_eV": 7.42, "resistivity_times_mean_free_path_along_best_axis_1e-16_ohm_m2": 8.0, "resistivity_times_mean_free_path_along_worst_axis_1e-16_ohm_m2": 8.83}, "structure": {"cell": {"a": 2.945, "c": 6.029}, "sites": [["Ni", "1a", 0, 0, 0], ["Pd", "1a", 0, 0, 0.4948], ["Ga", "1b", 0.5, 0.5, 0.7732], ["Al", "1b", 0.5, 0.5, 0.2305]], "relaxed_in": "r²SCAN", "starting_structure": "a calculated one from the Alexandria database"}, "ground_state": {"method": "r²SCAN", "program": "dft", "energy_above_hull_meV_per_atom": 50, "magnetic_order": "none"}, "notes_on_the_results": {"notes": ["The plasma frequency is 7.42 eV in the ab plane and 7.06 along c, with a root mean square of 7.30. On their own k-mesh, these sums have 0.34 states per eV and atom at the Fermi level.", "The resistivity times λ is 8.00 × 10⁻¹⁶ Ω m² in the ab plane and 8.83 along c, with a harmonic mean of 8.26."]}, "run_times": {"this_property": ["r²SCAN single point with band energies, 5 runs (4 atoms, 800 k-points): from 12 s (bands at 140 k-points) to 22 s (bands at 858 k-points) on 4 vCPUs (AMD EPYC), summing to 87 s.", "BoltzTraP2, band interpolation and Boltzmann transport, 3 runs (4 atoms, 3 bands): from 9 s (140 irreducible k-points) to 12 s (858 irreducible k-points) on 4 vCPUs (AMD EPYC), summing to 30 s.", "Together these used 7.8 vCPU-minutes."]}}